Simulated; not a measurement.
{"formula": "La5CuBi3", "space_group": "P6_3/mcm", "property": "shifts of the vibrations at Γ with pressure", "method": {"name": "harmonic modes at Γ, from force constants by displacements in r²SCAN+rVV10, in cells with 2% less and more volume, with the shape and atoms relaxed, in the same magnetic order", "program": "The DFT code, with our own scripts for the modes and their slopes", "known_error": "In our only test on a metal, Sb, the slope was nearly twice the measured one, while in 14 insulators without moments, half of 62 measured slopes, all under 10 cm⁻¹ per GPa, were met within 0.4."}, "notes": ["A Grüneisen parameter is −d ln ν/d ln V, and a slope is that times the frequency over the bulk modulus, both at zero pressure and 0 K.", "Under 50 cm⁻¹ neither a Grüneisen parameter nor a slope counts as a value, since a small error in the forces can change them much.", "In our tests, two codes' Grüneisen parameters differed by up to 0.15 for lines above 170 cm⁻¹, and mostly by up to 0.4 for those from 90 to 150, and none under 90 was compared. For a line near 90 cm⁻¹ that pressure softens fast, they were −5.9 and −4.4.", "In our tests on 20 non-magnetic metals in r²SCAN, 1.5 times the k-points along each axis changed the highest line's Grüneisen parameter by 3% or less in 18, and by 10 and 14% in the other two.", "The k-points can move a metal's low modes far: in our tests a denser mesh raised one by half in one metal, and made a large imaginary one real in another.", "The vibrations are calculated without spin–orbit coupling, which can shift them with such heavy atoms."], "caution": "Some of these results are doubtful; see the notes after them.", "structure": {"cell": {"a": 9.789, "c": 6.744}, "sites": [["La", "4d", "1/3", "2/3", 0], ["La", "6g", 0.2552, 0, 0.25], ["Cu", "2b", 0, 0, 0], ["Bi", "6g", 0.6157, 0, 0.25]], "relaxed_in": "r²SCAN+rVV10", "starting_structure": "a calculated one from the Materials Project"}, "values": {"highest_mode_slope_cm-1_per_GPa": 2.6, "highest_mode_gruneisen_parameter": 1.1, "least_gruneisen_parameter_of_modes_from_50_cm-1": null, "modes": [{"frequency_cm-1": 14, "symmetry": "B1u", "allowed_in": "neither Raman nor infrared", "gruneisen_parameter": null, "slope_cm-1_per_GPa": null, "kinetic_energy_and_motion": "Cu 56%, La 34%"}, {"frequency_cm-1": 48, "symmetry": "E1g", "allowed_in": "Raman", "gruneisen_parameter": null, "slope_cm-1_per_GPa": null, "kinetic_energy_and_motion": "Bi 60%, La 40%"}, {"frequency_cm-1": 50, "symmetry": "E2u", "allowed_in": "neither Raman nor infrared", "gruneisen_parameter": null, "slope_cm-1_per_GPa": null, "kinetic_energy_and_motion": "Bi 79%, La 20%"}, {"frequency_cm-1": 57, "symmetry": "E2g", "allowed_in": "Raman", "gruneisen_parameter": 1.1, "slope_cm-1_per_GPa": 1.2, "kinetic_energy_and_motion": "Bi 62%, La 38%"}, {"frequency_cm-1": 59, "symmetry": "A2g", "allowed_in": "neither Raman nor infrared", "gruneisen_parameter": 1.3, "slope_cm-1_per_GPa": 1.4, "kinetic_energy_and_motion": "Bi 73%, La 27%"}, {"frequency_cm-1": 65, "symmetry": "E1u", "allowed_in": "infrared", "gruneisen_parameter": 1.2, "slope_cm-1_per_GPa": 1.5, "kinetic_energy_and_motion": "La 47%, Bi 31%, Cu 21%"}, {"frequency_cm-1": 68, "symmetry": "B2g", "allowed_in": "neither Raman nor infrared", "gruneisen_parameter": 1.0, "slope_cm-1_per_GPa": 1.2, "kinetic_energy_and_motion": "Bi 78%, La 22%"}, {"frequency_cm-1": 69, "symmetry": "E1g", "allowed_in": "Raman", "gruneisen_parameter": 2.4, "slope_cm-1_per_GPa": 3.1, "kinetic_energy_and_motion": "La 98%"}, {"frequency_cm-1": 71, "symmetry": "B2u", "allowed_in": "neither Raman nor infrared", "gruneisen_parameter": 1.2, "slope_cm-1_per_GPa": 1.6, "kinetic_energy_and_motion": "Bi 72%, La 28%"}, {"frequency_cm-1": 71, "symmetry": "A2u", "allowed_in": "infrared", "gruneisen_parameter": 2.4, "slope_cm-1_per_GPa": 3.2, "kinetic_energy_and_motion": "La 56%, Cu 28%, Bi 16%"}, {"frequency_cm-1": 72, "symmetry": "E2g", "allowed_in": "Raman", "gruneisen_parameter": 1.3, "slope_cm-1_per_GPa": 1.7, "kinetic_energy_and_motion": "La 63%, Bi 37%"}, {"frequency_cm-1": 73, "symmetry": "A1g", "allowed_in": "Raman", "gruneisen_parameter": 0.8, "slope_cm-1_per_GPa": 1.1, "kinetic_energy_and_motion": "Bi 72%, La 28%"}, {"frequency_cm-1": 75, "symmetry": "B1g", "allowed_in": "neither Raman nor infrared", "gruneisen_parameter": 1.6, "slope_cm-1_per_GPa": 2.3, "kinetic_energy_and_motion": "La 100%"}, {"frequency_cm-1": 76, "symmetry": "E1u", "allowed_in": "infrared", "gruneisen_parameter": 1.2, "slope_cm-1_per_GPa": 1.7, "kinetic_energy_and_motion": "Bi 55%, La 33%"}, {"frequency_cm-1": 77, "symmetry": "B1u", "allowed_in": "neither Raman nor infrared", "gruneisen_parameter": 1.4, "slope_cm-1_per_GPa": 1.9, "kinetic_energy_and_motion": "Bi 77%, Cu 22%"}, {"frequency_cm-1": 82, "symmetry": "A2u", "allowed_in": "infrared", "gruneisen_parameter": 1.7, "slope_cm-1_per_GPa": 2.6, "kinetic_energy_and_motion": "La 62%, Bi 38%; stretches La–Bi"}, {"frequency_cm-1": 84, "symmetry": "E2u", "allowed_in": "neither Raman nor infrared", "gruneisen_parameter": 2.4, "slope_cm-1_per_GPa": 3.7, "kinetic_energy_and_motion": "La 71%, Bi 17%; stretches La–Bi"}, {"frequency_cm-1": 91, "symmetry": "E2u", "allowed_in": "neither Raman nor infrared", "gruneisen_parameter": 1.8, "slope_cm-1_per_GPa": 3.0, "kinetic_energy_and_motion": "La 90%; stretches La–Bi"}, {"frequency_cm-1": 92, "symmetry": "E2g", "allowed_in": "Raman", "gruneisen_parameter": 1.5, "slope_cm-1_per_GPa": 2.6, "kinetic_energy_and_motion": "Bi 60%, La 40%"}, {"frequency_cm-1": 93, "symmetry": "B2g", "allowed_in": "neither Raman nor infrared", "gruneisen_parameter": 3.1, "slope_cm-1_per_GPa": 5.3, "kinetic_energy_and_motion": "La 78%, Bi 22%; stretches La–Bi"}, {"frequency_cm-1": 94, "symmetry": "B1u", "allowed_in": "neither Raman nor infrared", "gruneisen_parameter": null, "slope_cm-1_per_GPa": null, "kinetic_energy_and_motion": "La 97%"}, {"frequency_cm-1": 98, "symmetry": "E1g", "allowed_in": "Raman", "gruneisen_parameter": 2.6, "slope_cm-1_per_GPa": 4.7, "kinetic_energy_and_motion": "La 62%, Bi 38%; stretches La–Bi"}, {"frequency_cm-1": 105, "symmetry": "A2g", "allowed_in": "neither Raman nor infrared", "gruneisen_parameter": 1.0, "slope_cm-1_per_GPa": 2.0, "kinetic_energy_and_motion": "La 98%"}, {"frequency_cm-1": 106, "symmetry": "E2g", "allowed_in": "Raman", "gruneisen_parameter": 2.0, "slope_cm-1_per_GPa": 3.9, "kinetic_energy_and_motion": "La 86%; stretches La–Bi"}, {"frequency_cm-1": 108, "symmetry": "E1u", "allowed_in": "infrared", "gruneisen_parameter": 1.9, "slope_cm-1_per_GPa": 3.8, "kinetic_energy_and_motion": "La 59%, Bi 41%; stretches La–Bi"}, {"frequency_cm-1": 109, "symmetry": "A1g", "allowed_in": "Raman", "gruneisen_parameter": 1.6, "slope_cm-1_per_GPa": 3.2, "kinetic_energy_and_motion": "La 72%, Bi 28%; stretches La–Bi"}, {"frequency_cm-1": 112, "symmetry": "A2u", "allowed_in": "infrared", "gruneisen_parameter": 1.1, "slope_cm-1_per_GPa": 2.2, "kinetic_energy_and_motion": "Cu 67%, La 32%"}, {"frequency_cm-1": 114, "symmetry": "E2u", "allowed_in": "neither Raman nor infrared", "gruneisen_parameter": 1.4, "slope_cm-1_per_GPa": 3.0, "kinetic_energy_and_motion": "Cu 79%, La 20%"}, {"frequency_cm-1": 117, "symmetry": "E1u", "allowed_in": "infrared", "gruneisen_parameter": 1.6, "slope_cm-1_per_GPa": 3.4, "kinetic_energy_and_motion": "La 72%, Bi 27%; stretches La–Bi"}, {"frequency_cm-1": 119, "symmetry": "B1u", "allowed_in": "neither Raman nor infrared", "gruneisen_parameter": 1.5, "slope_cm-1_per_GPa": 3.4, "kinetic_energy_and_motion": "La 68%, Cu 20%"}, {"frequency_cm-1": 121, "symmetry": "B2u", "allowed_in": "neither Raman nor infrared", "gruneisen_parameter": 1.7, "slope_cm-1_per_GPa": 3.9, "kinetic_energy_and_motion": "La 72%, Bi 28%; stretches La–Bi"}, {"frequency_cm-1": 125, "symmetry": "A2g", "allowed_in": "neither Raman nor infrared", "gruneisen_parameter": 1.4, "slope_cm-1_per_GPa": 3.2, "kinetic_energy_and_motion": "La 75%, Bi 25%; stretches La–Bi"}, {"frequency_cm-1": 125, "symmetry": "E2g", "allowed_in": "Raman", "gruneisen_parameter": 1.4, "slope_cm-1_per_GPa": 3.3, "kinetic_energy_and_motion": "La 73%, Bi 27%; stretches La–Bi"}, {"frequency_cm-1": 126, "symmetry": "E1u", "allowed_in": "infrared", "gruneisen_parameter": 1.1, "slope_cm-1_per_GPa": 2.6, "kinetic_energy_and_motion": "Cu 61%, La 38%"}], "bulk_modulus_GPa": 54, "percent_change_of_axes_for_1_percent_of_volume": {"a": 0.26, "c": 0.48}}, "ground_state": {"method": "r²SCAN+rVV10", "program": "dft", "energy_above_hull_meV_per_atom": 29, "magnetic_order": "ferromagnetic"}, "notes_on_the_results": {"notes": ["The line at 94 cm⁻¹ moves too unevenly on the two sides to have a single slope. Squeezing and stretching give Grüneisen parameters of −1.33 and −3.00. Any other figure for such a line is the mean of the two sides', and counts as no value.", "If it's really a metal, free electrons largely hide the infrared lines.", "The lowest frequency is too near zero to tell whether the crystal would distort, since for such a vibration a real one under 20 cm⁻¹ can't be told from an imaginary one.", "Its stability away from Γ isn't settled.", "The remaining notes are on the crystal's structure and ground state.", "DFT often gives a metal weak moments that the real one lacks, so this one's may not be real."]}, "run_times": {"this_property": ["r²SCAN+rVV10 relaxation in a fixed cell, 5 runs (18 atoms, 200 k-points, spin-polarised): from 67 s (1 step) to 1.8 min (3 steps) on 16 vCPUs (AMD EPYC), summing to 7.7 min.", "r²SCAN+rVV10 finite-difference Γ-point phonons with their ground state, 3 runs (18 atoms, 200 k-points, spin-polarised): 33 to 61 min each on 16 vCPUs (Intel Xeon), summing to 2.2 h.", "Together these used 37 vCPU-hours."]}}